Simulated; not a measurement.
{"subject": "A step of wet etching: the Si–N bond of Si(NH₂)–NH at a corner of the cage Si₄(NH)₆, whose other corners bear H, attacked in water by H₃O⁺ (hydrolysis), with 3 further water molecules", "context": "The cluster is a free molecule that stands for one site of silicon nitride, with no lattice to hold it. The etchant is met in acid baths. Clusters and etchants are crossed systematically, so this needn't be a workable etch, and one step's rate isn't a film's etch rate.", "cluster_smiles": "N[Si:1]12N[SiH]3N[SiH](N[SiH](N3)[NH:2]1)N2", "etchant_smiles": "[OH3+:3]", "numbered_atoms": "1 is the centre, 2 leaves it, and 3 or an atom like it attacks. Protons on N, O, S and halogens are free to move, so the names are of the starting forms.", "total_charge": 1, "method": {"search": "A learned potential (OrbMol-v2), with a correction for the solvent that we fitted to DFT, searched at random for the complexes, intermediates and saddles, with protons passing directly or by way of the other molecules. It kept only paths on which the named etchant breaks the named bond, though a water may bind the centre too, and which leave the cluster's other bonds whole. So an attack by another of the molecules, on another bond or on a capping group may be faster. Most of that search ran on a quicker network that we taught to copy the potential, which then refined the lowest. All structures are closed shells, so no path by way of radicals, or of the solid's own electrons and holes, was searched.", "structures_and_vibrations": "B3LYP-D4 in PySCF, in a C-PCM continuum of water with SMD's radii (but at least 2 Å for metals), then converged the lowest candidates, followed each saddle downhill to both its ends by relaxations in short steps, and gave the vibrations, by differences of its forces. Its basis is def2-SVP on H to F, and def2-TZVP on heavier atoms without the main groups' f functions, with diffuse functions on N, chalcogens and halogens. Every structure, vibration and energy here is from DFT or beyond. ", "energies": "Final energies are single points by PySCF, in the def2-TZVPD basis with density fitting, in SMD's continuum of water at 25 °C, with SMD18's radii for Br and I and at least 2 Å for each metal. Elements past Kr have def2's scalar-relativistic core potentials, and there is no other relativity, no spin–orbit coupling and no counterpoise correction. The second continuum is C-PCM, with 1.2 times the van der Waals radii (1.32 Å for H, and at least 2.4 Å for metals) and no surface tensions. The values in a vacuum are on the same structures. There most ions with two or more negative charges don't bind their last electrons, which only the basis holds in. CCSD(T) is a composite estimate of its basis limit in a vacuum, with ωB97M-V's solvation energy added: Hartree–Fock in quadruple zeta, MP2's correlation extrapolated from triple and quadruple zeta (both by PySCF), and Psi4's DLPNO-CCSD(T) less its local MP2 in triple zeta, with its normal cut-offs, but for a tight one on pairs and looser ones on triples. The bases are jun-cc-pV(n+d)Z for H, B to F and Al to Cl, cc-pwCVnZ for the d block, and aug-cc-pwCVnZ less its highest diffuse shell for the heavier p block, with core potentials from Cu on. The d block's outer cores and the heavier p block's d shells are correlated, and other cores are frozen. On 14 small reactions of ours, the local approximation was 0.014 eV (0.6% of their mean size) from canonical CCSD(T) on average, and at most 0.04 eV (3%), and bound every complex a little too weakly.", "charges_and_bond_orders": "Charges, Wiberg's bond orders (both in intrinsic atomic orbitals) and frontier levels are ωB97M-V's in SMD. Atoms are numbered by their lines in that point's own structure, and angles are in degrees.", "free_energies": "A free energy adds to each method's energy the zero-point and thermal terms of a rigid rotor and harmonic oscillator, with Grimme's free-rotor entropy for soft modes, at 1 mol/L. Each state is the lowest arrangement that was found for it, with no symmetry number or entropy of conformers, so values are for one bond. Changes of conformer and of hydrogen bonds, the moves of protons away from an intermediate's centre or within the reactants' and products' complexes, and a metal's uptake of water are all taken to be fast.", "barriers_and_rates": "The barrier is the largest rise in free energy along the path, from the separate reactants, their complex, or any intermediate that is reached before that rise's top. B3LYP-D4, with estimated thermal terms, judges which minima off the path are so reached. But where such a minimum seemed deep enough to raise the barrier, and its way in lay within about 30 kJ/mol of that top, ωB97M-V at 25 °C settles it for all methods. Every method's barrier is along the path that is lowest by ωB97M-V, which needn't be its own lowest. Rates are Eyring's, with no tunnelling or recrossing. The continuum is that of pure water at 25 °C at every temperature, which is a rough stand-in for a hot or concentrated bath, and its own entropy is counted in the energy. Bringing molecules together costs a gas's entropy here, so a barrier from the separate reactants probably grows too fast with temperature, by roughly 15 kJ/mol in 100 K, and these rates give no reliable activation energy."}, "known_errors": "These calculations missed their check against measurements, in every method. On 31 measured rates of molecules in water, ωB97M-V's barriers are 13 kJ/mol (17%) off on average, which is over a hundredfold in rate. It orders 49 of 53 clearly different pairs of molecules' rates rightly, but its differences are about as far off as the measured ones are large. Against 19 etch rates of Si, Ge and their compounds, each taken as one site's barrier, it's 27 kJ/mol (30%) off, and orders only 16 of 21 clear pairs rightly, so it doesn't predict selectivities. Its 22 activation energies are 30 kJ/mol (51%) too low on average. No molecule tested an oxidation, fluoride's attack on Si, or any bond of Si or Ge but Si–O, and nothing tested HfO₂, ZrO₂, a low-k film or any III–V compound but AlN. For Si–N bonds, ωB97M-V's barriers are 38 kJ/mol (40%) too low on average against six etch rates of silicon nitride, and they wrongly make it faster than silica in dilute HF. Water's own path also runs in such a bath, so a barrier above water's doesn't mean that this etchant slows the step. In our own tests, three new searches in place of the one, with an earlier and less thorough way of following them up, moved 102 barriers by 4 kJ/mol (6%) on average, 13 of them by over 10, and by at most 26. Converging and vibrating the structures again in a triple-zeta basis on every atom moved 21 smaller cases' barriers by 1.2 kJ/mol (1.4%) on average, and by at most 4. The forces leave out the grid's response. Adding it, on a finer grid, moved 34 structures' free energies by 0.3 kJ/mol on average (0.4% of a typical barrier), and by at most 3.", "separate_reactants": {"about": "The zero of every level is the cluster alone at 1 mol/L, and the etchant together with its waters at 1 mol/L, each in the continuum.", "cluster": {"centre": "Si2", "centre's_charge": 1.72, "centre's_neighbours": [{"atoms": "Si2–N10", "group": "NH(Si), which leaves", "length_ang": 1.747, "bond_order": 0.74, "charge": -1.2, "hydrogen_bonds_accepted": 0}, {"atoms": "Si2–N1", "group": "NH₂", "length_ang": 1.701, "bond_order": 0.87, "charge": -1.03, "hydrogen_bonds_accepted": 0, "angle_from_the_leaving_atom": 111}, {"atoms": "Si2–N3", "group": "NH(Si)", "length_ang": 1.753, "bond_order": 0.73, "charge": -1.2, "hydrogen_bonds_accepted": 0, "angle_from_the_leaving_atom": 109}, {"atoms": "Si2–N11", "group": "NH(Si)", "length_ang": 1.746, "bond_order": 0.74, "charge": -1.21, "hydrogen_bonds_accepted": 0, "angle_from_the_leaving_atom": 104}], "highest_filled_eV": -9.176, "lowest_empty_eV": 0.731}, "etchant_with_its_waters": {"molecules": "H₃O⁺ + 3 H₂O", "highest_filled_eV": -12.24, "imaginary_modes_counted_as_real_per_cm": ["30i"]}}, "mechanism": "associative: the centre takes a new group, and the bond breaks afterwards", "lowest_path_found": [{"point": "the reactants' complex", "molecules": "Si₄H₁₂N₇⁺ + 4 H₂O", "free_energy_at_25_C_kJ_per_mol": {"ωB97M-V": -17.0, "PBE0-D3(BJ)": -28.2, "r²SCAN-D4": -20.4, "LC-ωPBE-D3(BJ)": -26.5, "ωB97M-V in C-PCM": -19.9}, "energy_without_thermal_terms_by_ωB97M-V_kJ_per_mol": -84.1, "centre": "Si2", "centre's_charge": 1.74, "centre's_neighbours": [{"atoms": "Si2–N10", "group": "NH(Si), which leaves", "length_ang": 1.734, "bond_order": 0.77, "charge": -1.17, "hydrogen_bonds_accepted": 1}, {"atoms": "Si2–N1", "group": "NH₂", "length_ang": 1.677, "bond_order": 0.93, "charge": -1.02, "hydrogen_bonds_accepted": 0, "angle_from_the_leaving_atom": 112}, {"atoms": "Si2–N3", "group": "NH(Si)", "length_ang": 1.734, "bond_order": 0.77, "charge": -1.17, "hydrogen_bonds_accepted": 1, "angle_from_the_leaving_atom": 112}, {"atoms": "Si2–N11", "group": "NH₂(Si)", "length_ang": 1.831, "bond_order": 0.58, "charge": -0.99, "hydrogen_bonds_accepted": 0, "angle_from_the_leaving_atom": 102}]}, {"point": "saddle 1", "what": "Between the two ends of its descents, Si2–O13 forms.", "unstable_mode_per_cm": "86i", "that_mode_mostly_changes": ["Si2–O13"], "free_energy_at_25_C_kJ_per_mol": {"ωB97M-V": -4.7, "PBE0-D3(BJ)": -4.4, "r²SCAN-D4": -3.8, "LC-ωPBE-D3(BJ)": -7.2, "ωB97M-V in C-PCM": -7.3}, "energy_without_thermal_terms_by_ωB97M-V_kJ_per_mol": -77.8, "centre": "Si2", "centre's_charge": 1.73, "centre's_neighbours": [{"atoms": "Si2–N10", "group": "NH₂(Si), which leaves", "length_ang": 1.919, "bond_order": 0.51, "charge": -0.95, "hydrogen_bonds_accepted": 0}, {"atoms": "Si2–N1", "group": "NH₂", "length_ang": 1.684, "bond_order": 0.92, "charge": -1.02, "hydrogen_bonds_accepted": 0, "angle_from_the_leaving_atom": 98}, {"atoms": "Si2–N3", "group": "NH(Si)", "length_ang": 1.724, "bond_order": 0.77, "charge": -1.19, "hydrogen_bonds_accepted": 0, "angle_from_the_leaving_atom": 97}, {"atoms": "Si2–N11", "group": "NH(Si)", "length_ang": 1.722, "bond_order": 0.76, "charge": -1.2, "hydrogen_bonds_accepted": 0, "angle_from_the_leaving_atom": 100}, {"atoms": "Si2–O13", "group": "OH₂", "length_ang": 2.55, "bond_order": 0.13, "charge": -0.78, "hydrogen_bonds_accepted": 0, "angle_from_the_leaving_atom": 177}]}, {"point": "intermediate 1", "what": "an adduct", "molecules": "Si₄H₁₄N₇O⁺ + 3 H₂O", "free_energy_at_25_C_kJ_per_mol": {"ωB97M-V": -16.9, "PBE0-D3(BJ)": -18.4, "r²SCAN-D4": -19.9, "LC-ωPBE-D3(BJ)": -21.4, "ωB97M-V in C-PCM": -18.9}, "energy_without_thermal_terms_by_ωB97M-V_kJ_per_mol": -98.3, "centre": "Si2", "centre's_charge": 1.7, "centre's_neighbours": [{"atoms": "Si2–N10", "group": "NH₂(Si), which leaves", "length_ang": 2.036, "bond_order": 0.42, "charge": -0.95, "hydrogen_bonds_accepted": 0}, {"atoms": "Si2–N1", "group": "NH₂", "length_ang": 1.702, "bond_order": 0.88, "charge": -1.02, "hydrogen_bonds_accepted": 0, "angle_from_the_leaving_atom": 90}, {"atoms": "Si2–N3", "group": "NH(Si)", "length_ang": 1.752, "bond_order": 0.72, "charge": -1.19, "hydrogen_bonds_accepted": 0, "angle_from_the_leaving_atom": 91}, {"atoms": "Si2–N11", "group": "NH(Si)", "length_ang": 1.749, "bond_order": 0.73, "charge": -1.2, "hydrogen_bonds_accepted": 0, "angle_from_the_leaving_atom": 91}, {"atoms": "Si2–O13", "group": "OH₂", "length_ang": 1.948, "bond_order": 0.38, "charge": -0.71, "hydrogen_bonds_accepted": 0, "angle_from_the_leaving_atom": 177}]}, {"point": "saddle 2", "what": "Between the two ends of its descents, Si2–N10 breaks.", "unstable_mode_per_cm": "131i", "that_mode_mostly_changes": ["Si2–N10"], "free_energy_at_25_C_kJ_per_mol": {"ωB97M-V": -10.7, "PBE0-D3(BJ)": -14.3, "r²SCAN-D4": -16.1, "LC-ωPBE-D3(BJ)": -14.1, "ωB97M-V in C-PCM": -16.3}, "energy_without_thermal_terms_by_ωB97M-V_kJ_per_mol": -88.8, "centre": "Si2", "centre's_charge": 1.73, "centre's_neighbours": [{"atoms": "Si2–N10", "group": "NH₂(Si), which leaves", "length_ang": 2.348, "bond_order": 0.25, "charge": -0.97, "hydrogen_bonds_accepted": 0}, {"atoms": "Si2–N1", "group": "NH₂", "length_ang": 1.717, "bond_order": 0.84, "charge": -0.99, "hydrogen_bonds_accepted": 1, "angle_from_the_leaving_atom": 84}, {"atoms": "Si2–N3", "group": "NH(Si)", "length_ang": 1.726, "bond_order": 0.79, "charge": -1.19, "hydrogen_bonds_accepted": 0, "angle_from_the_leaving_atom": 87}, {"atoms": "Si2–N11", "group": "NH(Si)", "length_ang": 1.724, "bond_order": 0.76, "charge": -1.19, "hydrogen_bonds_accepted": 0, "angle_from_the_leaving_atom": 88}, {"atoms": "Si2–O13", "group": "OH₂", "length_ang": 1.847, "bond_order": 0.46, "charge": -0.71, "hydrogen_bonds_accepted": 0, "angle_from_the_leaving_atom": 176}]}, {"point": "the products' complex", "molecules": "Si₄H₁₆N₇O₂⁺ + 2 H₂O", "free_energy_at_25_C_kJ_per_mol": {"ωB97M-V": -146.2, "PBE0-D3(BJ)": -145.4, "r²SCAN-D4": -155.5, "LC-ωPBE-D3(BJ)": -149.3, "ωB97M-V in C-PCM": -151.0}, "energy_without_thermal_terms_by_ωB97M-V_kJ_per_mol": -224.4, "centre": "Si2", "centre's_charge": 1.79, "centre's_neighbours": [{"atoms": "Si2–N10", "group": "NH₂(Si), which leaves", "length_ang": 4.691, "bond_order": 0, "charge": -1.05, "hydrogen_bonds_accepted": 0}, {"atoms": "Si2–N1", "group": "NH₃", "length_ang": 1.953, "bond_order": 0.45, "charge": -0.76, "hydrogen_bonds_accepted": 0}, {"atoms": "Si2–N3", "group": "NH₂(Si)", "length_ang": 2.044, "bond_order": 0.41, "charge": -0.94, "hydrogen_bonds_accepted": 0}, {"atoms": "Si2–N11", "group": "NH(Si)", "length_ang": 1.727, "bond_order": 0.76, "charge": -1.2, "hydrogen_bonds_accepted": 0}, {"atoms": "Si2–O13", "group": "OH", "length_ang": 1.655, "bond_order": 0.74, "charge": -0.93, "hydrogen_bonds_accepted": 0}, {"atoms": "Si2–O14", "group": "OH", "length_ang": 1.666, "bond_order": 0.72, "charge": -0.9, "hydrogen_bonds_accepted": 0}]}], "barrier": {"at_25_C_kJ_per_mol": {"ωB97M-V": 12.3, "PBE0-D3(BJ)": 23.8, "r²SCAN-D4": 16.6, "LC-ωPBE-D3(BJ)": 19.3, "ωB97M-V in C-PCM": 12.6}, "range_over_the_methods_kJ_per_mol": 11.5, "that_range_as_percent_of_ωB97M-V's_barrier": 93, "by_ωB97M-V_it_runs": "from the reactants' complex to saddle 1", "its_parts_by_ωB97M-V_kJ_per_mol": {"energy_in_a_vacuum": 13.2, "the_continuum": -6.8, "zero_point_energy": 2.7, "thermal_enthalpy": -2.6, "minus_T_times_entropy": 5.9}, "the_same_rise_by_the_structures'_B3LYP-D4_kJ_per_mol": 28.1}, "rates": [{"celsius": 25, "barrier_by_ωB97M-V_kJ_per_mol": 12.3, "log10_of_the_rate_per_second_with_1_mol_per_L_of_etchant": {"ωB97M-V": 10.6, "PBE0-D3(BJ)": 8.6, "r²SCAN-D4": 9.9, "LC-ωPBE-D3(BJ)": 9.4, "ωB97M-V in C-PCM": 10.6}, "log10_of_the_dilute_rate_constant_from_the_separate_reactants_by_ωB97M-V_L_per_mol_s": "so high that the reactants' meeting would limit it"}, {"celsius": 80, "barrier_by_ωB97M-V_kJ_per_mol": 13.0, "log10_of_the_rate_per_second_with_1_mol_per_L_of_etchant": {"ωB97M-V": 10.9, "PBE0-D3(BJ)": 9.3, "r²SCAN-D4": 10.3, "LC-ωPBE-D3(BJ)": 9.9, "ωB97M-V in C-PCM": 10.9}}, {"celsius": 160, "barrier_by_ωB97M-V_kJ_per_mol": 21.2, "log10_of_the_rate_per_second_with_1_mol_per_L_of_etchant": {"ωB97M-V": 10.4, "PBE0-D3(BJ)": 9.9, "r²SCAN-D4": 10.3, "LC-ωPBE-D3(BJ)": 10.4, "ωB97M-V in C-PCM": 10.7}}], "another_path": {"mechanism": "direct: no adduct of the new group was found to lie on the path", "points": ["the reactants' complex", {"point": "saddle 3", "what": "Between the two ends of its descents, Si2–O13 forms and Si2–N10 breaks.", "unstable_mode_per_cm": "88i", "that_mode_mostly_changes": ["Si2–O13"], "free_energy_at_25_C_kJ_per_mol": {"ωB97M-V": -0.1, "PBE0-D3(BJ)": -0.2, "r²SCAN-D4": 0.6, "LC-ωPBE-D3(BJ)": -1.3, "ωB97M-V in C-PCM": -6.8}, "energy_without_thermal_terms_by_ωB97M-V_kJ_per_mol": -74.6, "centre": "Si2", "centre's_charge": 1.73, "centre's_neighbours": [{"atoms": "Si2–N10", "group": "NH₂(Si), which leaves", "length_ang": 1.929, "bond_order": 0.49, "charge": -0.94, "hydrogen_bonds_accepted": 0}, {"atoms": "Si2–N1", "group": "NH₂", "length_ang": 1.684, "bond_order": 0.92, "charge": -1.02, "hydrogen_bonds_accepted": 0, "angle_from_the_leaving_atom": 97}, {"atoms": "Si2–N3", "group": "NH(Si)", "length_ang": 1.722, "bond_order": 0.75, "charge": -1.19, "hydrogen_bonds_accepted": 0, "angle_from_the_leaving_atom": 99}, {"atoms": "Si2–N11", "group": "NH(Si)", "length_ang": 1.722, "bond_order": 0.78, "charge": -1.19, "hydrogen_bonds_accepted": 0, "angle_from_the_leaving_atom": 98}, {"atoms": "Si2–O13", "group": "OH₂", "length_ang": 2.525, "bond_order": 0.14, "charge": -0.78, "hydrogen_bonds_accepted": 0, "angle_from_the_leaving_atom": 174}]}, "the products' complex"], "barrier_at_25_C_kJ_per_mol": {"ωB97M-V": 16.9, "PBE0-D3(BJ)": 28.0, "r²SCAN-D4": 21.0, "LC-ωPBE-D3(BJ)": 25.2, "ωB97M-V in C-PCM": 13.1}}, "net_reaction": {"about": "That bond's reaction with the neutral reagent, between separate molecules in the continuum with no explicit water, each at 1 mol/L but for water, which is pure. Against eight measured equilibria, ωB97M-V's net reactions are 28 kJ/mol (109%) too favourable for the four in which HF replaces a borate's OH, and 6 (47%) off on average for the rest.", "smiles": "N[Si]12N[SiH]3N[SiH](N[SiH](N3)N1)N2 + O >> N[SiH]1N[SiH]2N[SiH](N1)N[Si](N)(O)N2", "free_energy_at_25_C_kJ_per_mol": {"ωB97M-V": -81.3, "PBE0-D3(BJ)": -84.1, "r²SCAN-D4": -91.8, "LC-ωPBE-D3(BJ)": -79.4, "CCSD(T)": -81.8, "ωB97M-V in C-PCM": -83.7}, "energy_without_thermal_terms_by_ωB97M-V_kJ_per_mol": -112.5}, "starts_in_the_search": 10787, "series": ["SiR with three bridges to the cage Si₄(NH)₆, in which what changes is the group R on the centre", "Si(NH₂)–NH at a corner of the cage Si₄(NH)₆, whose other corners bear H with each etchant"], "structures_ang": {"the separate cluster": ["N 1.506 0.786 -2.602", "Si 0.681 0.281 -1.203", "N 1.225 1.241 0.159", "Si 0.375 0.942 1.651", "N 0.549 -0.749 2.038", "Si 0.028 -1.826 0.765", "N -1.650 -1.465 0.484", "Si -1.979 0.188 0.040", "N -1.327 1.165 1.329", "N -1.042 0.502 -1.391", "N 0.853 -1.385 -0.711", "H 1.248 0.408 -3.512", "H 2.505 0.980 -2.561", "H 1.333 2.236 -0.056", "H 0.850 1.814 2.743", "H 1.448 -1.011 2.452", "H 0.277 -3.238 1.115", "H -2.102 -2.154 -0.122", "H -3.419 0.436 -0.168", "H -1.909 1.176 2.172", "H -1.276 1.379 -1.864", "H 1.824 -1.706 -0.758"], "the reactants' complex": ["N 0.815 2.576 0.503", "Si 0.108 1.188 -0.118", "N -1.621 1.223 0.003", "Si -2.470 -0.128 -0.735", "N -1.929 -1.535 0.139", "Si -0.253 -1.884 0.073", "N 0.275 -1.899 -1.558", "Si -0.141 -0.513 -2.528", "N -1.853 -0.292 -2.348", "N 0.638 0.849 -1.733", "N 0.531 -0.358 0.765", "O 3.481 0.333 -1.778", "O -2.427 1.336 2.773", "O 3.347 -0.727 0.739", "O -0.269 -0.181 3.492", "H 1.786 2.817 0.317", "H 0.458 3.035 1.339", "H -1.997 2.136 -0.276", "H -3.928 0.050 -0.681", "H -2.380 -1.719 1.039", "H 0.188 -3.020 0.890", "H 1.198 -2.311 -1.716", "H 0.291 -0.647 -3.926", "H -2.424 -0.878 -2.964", "H 0.653 1.698 -2.309", "H 1.576 -0.480 0.773", "H 3.653 -0.295 -2.496", "H 0.260 -0.268 1.777", "H 2.509 0.505 -1.815", "H -3.298 0.915 2.840", "H -2.201 1.304 1.812", "H 3.565 -1.671 0.734", "H 3.512 -0.417 -0.186", "H -1.113 0.315 3.345", "H -0.539 -1.054 3.814"], "saddle 1": ["N -2.102 1.735 -1.191", "Si -0.717 0.830 -0.878", "N -0.723 -0.696 -0.076", "Si 0.690 -1.694 -0.137", "N 2.034 -0.647 0.278", "Si 2.261 0.770 -0.723", "N 2.416 0.159 -2.357", "Si 1.141 -0.842 -2.902", "N 0.933 -2.139 -1.803", "N -0.400 0.177 -2.654", "N 0.775 1.643 -0.593", "O -3.100 -0.046 2.591", "O -1.268 1.717 1.449", "O -0.902 -1.384 3.546", "O 0.966 0.459 2.696", "H -2.606 2.238 -0.469", "H -2.614 1.663 -2.067", "H -1.206 -0.694 0.822", "H 0.589 -2.860 0.752", "H 2.911 -1.161 0.419", "H 3.432 1.578 -0.351", "H 2.839 0.780 -3.051", "H 1.193 -1.218 -4.320", "H 0.376 -2.927 -2.144", "H -1.219 -0.367 -2.958", "H 0.805 2.634 -0.837", "H -3.531 -0.573 1.901", "H -0.372 0.993 -3.282", "H -2.366 -0.617 2.929", "H -0.465 1.430 1.930", "H -1.993 1.186 1.853", "H -0.178 -0.772 3.270", "H -0.698 -2.227 3.113", "H 1.467 0.090 1.925", "H 1.632 0.785 3.319"], "intermediate 1": ["N -2.206 1.528 -1.111", "Si -0.741 0.817 -0.615", "N -0.643 -0.821 -0.003", "Si 0.803 -1.744 -0.172", "N 2.137 -0.665 0.214", "Si 2.276 0.787 -0.767", "N 2.384 0.221 -2.412", "Si 1.093 -0.794 -2.908", "N 1.009 -2.145 -1.855", "N -0.410 0.170 -2.516", "N 0.795 1.652 -0.587", "O -3.037 0.310 2.468", "O -1.104 1.512 1.169", "O -1.055 -1.255 3.509", "O 0.949 0.441 2.575", "H -2.772 2.108 -0.499", "H -2.578 1.477 -2.053", "H -1.112 -0.958 0.893", "H 0.796 -2.939 0.687", "H 3.030 -1.159 0.312", "H 3.440 1.604 -0.386", "H 2.702 0.905 -3.103", "H 1.095 -1.132 -4.339", "H 0.468 -2.943 -2.197", "H -1.244 -0.373 -2.772", "H 0.836 2.432 0.070", "H -3.629 -0.195 1.889", "H -0.442 1.014 -3.100", "H -2.419 -0.357 2.863", "H -0.347 1.268 1.768", "H -1.922 1.124 1.618", "H -0.282 -0.721 3.212", "H -0.934 -2.124 3.098", "H 1.517 0.052 1.860", "H 1.546 0.900 3.185"], "saddle 2": ["N -0.128 -2.203 -1.020", "Si -0.346 -0.716 -0.189", "N 0.467 0.731 -0.663", "Si 1.000 1.915 0.483", "N -0.297 2.003 1.664", "Si -0.599 0.528 2.569", "N 0.894 -0.054 3.251", "Si 2.219 -0.165 2.153", "N 2.411 1.333 1.311", "N 1.641 -1.302 0.915", "N -1.090 -0.597 1.361", "O 0.800 -1.503 -3.639", "O -1.889 -0.361 -1.142", "O -1.592 -0.201 -3.702", "O -2.587 1.973 -0.136", "H 0.515 -2.905 -0.661", "H -0.969 -2.656 -1.376", "H 0.107 1.129 -1.532", "H 1.243 3.209 -0.177", "H -0.233 2.824 2.275", "H -1.595 0.744 3.632", "H 1.123 0.257 4.198", "H 3.471 -0.587 2.809", "H 3.302 1.474 0.829", "H 2.322 -1.422 0.159", "H -1.448 -1.484 1.721", "H 0.613 -1.767 -2.702", "H 1.452 -2.235 1.295", "H 1.552 -0.893 -3.583", "H -2.285 0.505 -0.806", "H -1.822 -0.302 -2.161", "H -2.234 -0.722 -4.209", "H -0.718 -0.655 -3.828", "H -3.422 2.002 0.356", "H -1.877 2.100 0.544"], "the products' complex": ["N 0.827 3.100 0.814", "Si 0.204 1.257 0.994", "N -0.325 -0.677 1.388", "Si -0.145 -1.986 0.169", "N -1.145 -1.401 -1.104", "Si -0.535 0.070 -1.837", "N 1.022 -0.333 -2.459", "Si 2.215 -1.397 -1.789", "N 1.489 -2.025 -0.334", "N 3.724 -0.686 -1.422", "N -0.525 1.244 -0.572", "O -3.043 0.332 2.450", "O -0.700 1.759 2.287", "O 1.807 0.850 1.190", "O -3.721 -0.715 0.022", "H 1.300 3.415 1.667", "H 0.063 3.763 0.648", "H 0.187 -0.918 2.246", "H -0.602 -3.255 0.759", "H -2.857 -0.943 -0.401", "H -1.405 0.564 -2.920", "H 1.377 0.276 -3.199", "H 2.555 -2.479 -2.744", "H 2.132 -2.574 0.242", "H 3.805 0.147 -0.841", "H -4.130 -0.070 -0.575", "H -0.728 2.178 -0.933", "H -1.309 -0.637 1.692", "H -1.390 -2.120 -1.791", "H 1.498 3.213 0.048", "H -1.521 1.250 2.480", "H -3.371 -0.035 1.589", "H 2.049 -0.087 1.169", "H 4.508 -0.773 -2.065", "H -3.310 -0.306 3.129"], "saddle 3": ["N 1.775 2.567 0.222", "Si 0.572 1.406 0.016", "N 0.644 0.328 -1.325", "Si -0.773 -0.512 -1.836", "N -1.424 -1.255 -0.381", "Si -1.809 -0.148 0.927", "N -2.919 1.023 0.266", "Si -2.395 1.832 -1.154", "N -1.905 0.718 -2.358", "N -0.796 2.597 -0.641", "N -0.337 0.689 1.290", "O 1.272 -1.520 2.884", "O 2.493 0.050 0.935", "O 2.849 -2.267 -0.631", "O 0.528 -2.993 0.670", "H 1.592 3.564 0.143", "H 2.674 2.347 0.636", "H 1.267 0.614 -2.082", "H -0.543 -1.495 -2.905", "H -2.209 -1.877 -0.607", "H -2.357 -0.839 2.103", "H -3.437 1.584 0.947", "H -3.304 2.892 -1.608", "H -2.615 0.454 -3.045", "H -0.986 3.307 0.080", "H 0.225 0.239 2.015", "H 1.802 -2.019 3.523", "H -0.394 3.119 -1.432", "H 1.001 -2.173 2.195", "H 2.656 -0.659 0.272", "H 2.199 -0.455 1.726", "H 2.016 -2.626 -0.241", "H 2.655 -2.161 -1.574", "H -0.196 -2.432 0.278", "H 0.183 -3.898 0.694"]}, "run_times": ["search by a learned potential (OrbMol-v2) plus a model of solvation (35 atoms): 798 s on 32 vCPUs (AMD EPYC).", "convergence of saddles, with the descents to their ends, by B3LYP-D4 in C-PCM water, in PySCF, 3 runs (35 atoms): 1,106 to 1,571 s each on 16 vCPUs (AMD EPYC, Intel Xeon).", "relaxation of the lowest candidates by B3LYP-D4 in C-PCM water, in PySCF, 4 runs (35 atoms): 57 to 853 s each on 16 vCPUs (AMD EPYC, Intel Xeon).", "vibrations by B3LYP-D4 in C-PCM water, in PySCF, 6 runs (35 atoms): 1,050 to 1,646 s each on 32 vCPUs (AMD EPYC, Intel Xeon).", "search by a learned potential (OrbMol-v2) plus a model of solvation, 3 runs (13 to 25 atoms): 84 to 515 s each on 16 vCPUs (AMD EPYC).", "relaxation of the lowest candidates by B3LYP-D4 in C-PCM water, in PySCF, 2 runs (22 to 25 atoms): 263 to 384 s each on 8 vCPUs (AMD EPYC).", "vibrations by B3LYP-D4 in C-PCM water, in PySCF, 2 runs (22 to 25 atoms): 572 to 1,390 s each on 16 vCPUs (AMD EPYC, Intel Xeon).", "relaxation of the lowest candidates by B3LYP-D4 in C-PCM water, in PySCF, 2 runs (3 to 13 atoms): 17 to 107 s each on 4 vCPUs (AMD EPYC).", "vibrations by B3LYP-D4 in C-PCM water, in PySCF, 2 runs (3 to 13 atoms): 7 to 149 s each on 4 vCPUs (AMD EPYC, Intel Xeon).", "search by a learned potential (OrbMol-v2) plus a model of solvation (3 atoms): 10 s on 4 vCPUs (AMD EPYC).", "def2-TZVPD single points in PySCF, in four functionals in SMD water, and in ωB97M-V also in C-PCM and a vacuum, 6 runs (35 atoms): 1,017 to 1,445 s each on 8 vCPUs (AMD EPYC, Intel Xeon).", "def2-TZVPD single points in PySCF, in four functionals in SMD water, and in ωB97M-V also in C-PCM and a vacuum, 4 runs (3 to 25 atoms): 18 to 1,050 s each on 4 vCPUs (AMD EPYC)."]}